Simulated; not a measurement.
{"formula": "CsCd(NO2)3", "space_group": "R3", "property": "lattice thermal conductivity", "of": {"temperature_K": 600}, "method": {"name": "the phonons' Boltzmann equation with three-phonon, four-phonon and isotope scattering, and wave-like tunnelling between branches, on forces from r²SCAN", "program": "The DFT code, phono3py 4.13 and FourPhonon 1.3, with our own scripts for the force constants", "known_error": "In our tests near 300 K, some in PBEsol, crystals that were too anharmonic for this method or had imaginary modes came out at 0.3 to 4 times the measured value."}, "notes": ["An element's sites are numbered in the order in which the structure lists them.", "Wavevectors q are in the reciprocal axes of the conventional cell.", "The remaining notes are on the crystal's structure and ground state.", "The gap in r²SCAN is typically 20 to 30% too narrow, by our tests."], "caution": "Some of these results are doubtful; see the notes after them.", "values": {"conductivity_W_per_m_K": null}, "structure": {"cell": {"a": 7.731, "c": 9.396}, "sites": [["Cs", "3a", 0, 0, 0], ["Cd", "3a", 0, 0, 0.4632], ["N", "9b", 0.1776, 0.3869, 0.3056], ["O", "9b", 0.0098, 0.2348, 0.2854], ["O", "9b", 0.1042, 0.7253, 0.4077]], "relaxed_in": "r²SCAN", "starting_structure": "a measured one from the Crystallography Open Database"}, "ground_state": {"method": "r²SCAN", "program": "dft", "energy_above_hull_meV_per_atom": 101, "magnetic_order": "none"}, "notes_on_the_results": {"notes": ["The conductivity isn't settled, since at 600 K the calculated widths of its phonons are on average 73.1% of their frequencies, counting none as over 100%, and we trust this perturbation theory only up to 8%. Without four-phonon scattering, whose calculated rates are unsure once they are so high, the mean width would be 10.3%. The fitted force constants give no imaginary phonon.", "The solution itself came to 1.29 W/(m K), as a mean over directions. That and the figures below may be far off, and count as no values. In our tests, crystals that were too anharmonic mostly came out at 0.4 to 0.9 times their measured conductivities, but CuI at 4 times. The force constants were fitted to the forces in 128 randomly displaced supercells, with Born charges found by perturbation theory with r²SCAN.", "By direction, the solution came to 1.27 W/(m K) in the plane of a and b, and 1.33 along c.", "The heat capacity is 2.42 MJ/(m³ K). In displacements as large as classical thermal motion's, the cubic forces are 22% of the harmonic ones. The strongest bonds set that figure, which says little of a loosely held atom. Over all the modes, most of which carry little heat, the phonons' widths are on average 73.1% of their frequencies, and would be 10.3% without four-phonon scattering. Four-phonon collisions make 66% of the scattering of those that carry the heat.", "Half of the heat is carried by phonons below 33 cm⁻¹, and nine tenths below 72, in a spectrum that reaches 1397 and whose widest gap runs from 408 to 856. Half is carried by free paths of over 1.6 nm, in modes that hold 0.56% of the heat capacity. Half is carried by phonons that are faster than 1.8 km/s, and half by those that live longer than 0.74 ps. These medians follow whichever modes still carry the heat, so more scattering can raise them.", "By frequency, in steps of 20 cm⁻¹ from zero, the shares of the heat are 27, 36, 22, 9, 2 and 1%, with 4% above 120. By branch, counted from the lowest at each wavevector, the first 6 carry 31, 29, 23, 7, 3 and 1%, and the other 27 together 6%.", "These are the 8 modes with the largest shares of the heat on this mesh of 735 wavevectors, each with its number of equivalent wavevectors, its frequency, speed and lifetime, and their joint share: branch 3 at q = (1/7, 0, 0), ×6, 25 cm⁻¹, 3.4 km/s, 1.4 ps, 6.7%; branch 2 at q = (1/7, 0, 0), ×6, 15 cm⁻¹, 2.2 km/s, 3.0 ps, 5.6%; branch 1 at q = (1/7, 0, 0), ×6, 12 cm⁻¹, 1.8 km/s, 3.5 ps, 4.4%; branch 2 at q = (1/7, 0, 1/5), ×6, 19 cm⁻¹, 1.8 km/s, 3.3 ps, 3.9%; branch 3 at q = (0, 1/7, 1/5), ×6, 36 cm⁻¹, 3.4 km/s, 0.76 ps, 3.0%; branch 1 at q = (0, 1/7, 1/5), ×6, 18 cm⁻¹, 1.8 km/s, 2.6 ps, 3.0%; branch 3 at q = (0, 0, 1/5), ×2, 25 cm⁻¹, 3.5 km/s, 1.3 ps, 2.4%; branch 1 at q = (1/7, 0, 1/5), ×6, 17 cm⁻¹, 1.7 km/s, 2.0 ps, 2.2%. The modes nearest Γ also stand for the longer waves that the mesh misses, so their shares, and those of the lowest frequencies, depend on the mesh. The four-phonon rates are sampled at random, so the lifetime and share of a mode that is scattered mostly that way can be far off.", "It would be 18% higher without four-phonon scattering, the same with one isotope of each element, and the same by relaxation times. Tunnelling between modes gives 93% of it, or 1.2 W/(m K), which is left out of the shares of the heat above. In grains of 100 nm, whose walls scatter every phonon, it is 1.29 W/(m K), or 100% as much. That includes 1.2 W/(m K) of tunnelling, which was calculated again with the walls' scattering added to the modes' widths. Of the heat in those grains, tunnelling aside, half is carried below 34 cm⁻¹ and nine tenths below 73, and the lowest three branches carry 83%. With tunnelling, the conductivity within such a grain is 1.27 W/(m K) along a, 1.27 along b and 1.33 along c. Tunnelling isn't calculated again for the mean values without four-phonon scattering and with one isotope of each element, but is held at 1.2 W/(m K).", "By the fitted force constants, the lowest optical mode at Γ is 65 cm⁻¹, moving the atoms mostly perpendicular to c, with 41% of its kinetic energy on Cs, 41% on Cd and 15% on O (11% on O1); and the lowest mode of the waves that double the cell, at q = (1/2, 0, 1/2), is 44 cm⁻¹, moving the atoms mostly perpendicular to c, with 48% of its kinetic energy on Cd, 27% on Cs and 19% on O (12% on O1). A mode can be low because its atoms are heavy, so these shares needn't show which atom is held most loosely.", "At 600 K its phonons are strongly damped. Heat then also shifts their frequencies, which is left out, and can change the value by a third or more. The widths and the four-phonon share may be too high, and the conductivity too low, since the crystal has stiff bonds, with phonons up to 1397 cm⁻¹, and where such bonds swing, as in a molecular ion, this method can overstate four-phonon scattering.", "A separate calculation of its harmonic spectrum, by frozen waves, found no imaginary mode at its own wavevectors.", "The remaining notes are on the crystal's structure and ground state.", "Learned potentials relaxed some other structures of this formula and put them higher, and DFT didn't calculate them, so one may still be lower."]}, "run_times": {"this_property": ["Drawing of randomly displaced supercells: 2 s on 4 vCPUs (AMD EPYC).", "r²SCAN single point, 102 runs: from 10 s (33 atoms, 6 k-points) to 24 s (44 atoms, 9 k-points) on 4 vCPUs (AMD EPYC), summing to 27 min.", "r²SCAN single point, 30 runs: from 6 s (33 atoms, 18 k-points) to 13 s (55 atoms, 12 k-points) on 16 vCPUs (AMD EPYC), summing to 3.6 min.", "r²SCAN DFPT permittivity and Born charges with their ground state (11 atoms, 108 k-points, further k-points of its own for the field's response): 8 s on 16 vCPUs (AMD EPYC).", "phono3py and FourPhonon, phonon Boltzmann transport with three-phonon scattering and randomly sampled four-phonon processes, after a fit of force constants to given forces (11 atoms, 735 three-phonon q-points): 5.0 min on 16 vCPUs (AMD EPYC).", "Together these used 4.1 vCPU-hours."]}}